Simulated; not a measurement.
{"material": "amorphous B₂O₃ on Ge", "family": "amorphous insulators on silicon, germanium and other cubic channels", "design": {"channel": "Ge", "host": "B", "guest": null, "share": 0.1, "nitrogen": 0}, "what": "one periodic stack of amorphous B₂O₃ and Ge(001), with two interfaces", "formula": "B64Ge88O112", "method": "A stack is periodic, with two abrupt interfaces on Ge(001), and has no native oxide, interlayer, hydrogen or fixed charge. The insulator has just enough extra anions to take the electrons of the faces' cut bonds. The insulator was melted and quenched between the faces by the learned potential PET-MAD, with every mass set to 25 u, under restraints that keep the channel whole, its back bonds free of anions, the anions apart and the film unpolarised. Then r²SCAN relaxed it for up to about eight steps at one k-point, with the channel's inner planes held, and lined up the two sides by the potentials at their atoms. The insulator's edges are medians over 6 cells of the glass alone, which PET-MAD quenched and r²SCAN relaxed. They are from PBE0 with 1/ε∞ of exact exchange, in one snapshot of PET-MAD's zero-point and 300 K vibrations. The channel's edges are HSE06's at r²SCAN's lattice, with the valence edge raised as spin–orbit coupling raises r²SCAN's. The code is our DFT code, but for the channel's lattice and spin–orbit shift and the glass's ε∞, which are VASP's.", "check_against_measurements": {"summary": "This method failed its check, against internal photoemission from one group on 12 channels and photoemission from seven groups on silicon. Between channels, a change in the insulator's conduction edge over the channel's valence edge was 0.68 eV off (root mean square), where 0.5 was allowed and predicting no change gives 0.70. A change of insulator was 0.69 eV off for electrons, against 0.64, and 0.87 for holes, against 0.92. Without silica, both were about twice as far off as predicting no change. Against internal photoemission, the conduction edges of insulators other than silica lay 0.5 eV too low on silicon, on average, and 0.5 eV too high on germanium. Barriers for holes were 0.7 eV too high on average, and Al₂O₃'s and HfO₂'s on silicon 0.9 to 2.3 eV too high. Nine of the alloy channels weren't compared, SiGe among them. The channel's gap, which the barrier for electrons subtracts, is unchecked, as are the density, the permittivity and the bonds.", "properties": {}}, "caveats": ["The potential feels no long-range field, and it sets where the ions near the interface end up, and so the interface's dipole. Melting eight pairs again in r²SCAN moved their mean barriers by up to 0.7 eV, and the standard errors leave that out.", "A stack has a gap if r²SCAN gives it over 0.3 eV at its one k-point. The others are averaged in, and the mean is unsound if they are the majority.", "By our own rule, a cell is partly crystallised if its cations' strongest Bragg peak is over half a perfect crystal's. Glassy ones have 0.15 to 0.4 of it, and some lie between.", "The hybrid's gaps of these glasses can miss those of real films by about 2 eV either way. Silica's is 9.9 eV against a measured 8.9 (Afanas'ev and Stesmans, 2000)."], "this_stack": {"electron_barrier_ev": 5.682, "hole_barrier_ev": 4.083, "r2scan_gap_at_one_k_point_ev": 0.075}, "mean_of_all_stacks": {"electron_barrier_ev": 5.147, "hole_barrier_ev": 4.619, "percent_with_a_gap": 80.0}, "partly_crystallised": false, "strongest_bragg_peak_of_the_cations": 0.166, "mean_atom_of_the_channel_faces": {"bonds_to_insulator_anions": 1.938, "bonds_to_insulator_cations": 0.0, "bonds_along_the_face": 0.125, "share_with_under_four_bonds": 0.062}, "largest_force_left_ev_angstrom": 0.105, "quench_ps": 13.8, "structure_from_learned_potential": {"lattice_angstrom": [[11.361, 0.0, 0.0], [0.0, 11.361, 0.0], [0.0, 0.0, 35.081]], "sites_fractional": [["Ge", 0.0002, 0.9755, 0.3999], ["Ge", 0.2763, 0.2798, 0.3957], ["Ge", 0.9668, 0.4752, 0.4011], ["Ge", 0.3207, 0.8328, 0.4141], ["Ge", 0.4772, 0.9947, 0.4027], ["Ge", 0.7676, 0.2619, 0.3953], ["Ge", 0.4801, 0.4901, 0.391], ["Ge", 0.777, 0.7646, 0.4052], ["Ge", 0.1216, 0.3827, 0.3618], ["Ge", 0.3756, 0.1268, 0.3596], ["Ge", 0.1447, 0.8619, 0.3635], ["Ge", 0.3591, 0.6457, 0.3633], ["Ge", 0.6251, 0.3729, 0.3576], ["Ge", 0.8895, 0.122, 0.3619], ["Ge", 0.6253, 0.8756, 0.3677], ["Ge", 0.8728, 0.6249, 0.3624], ["Ge", 0.005, 0.2516, 0.3225], ["Ge", 0.2486, 0.9999, 0.3223], ["Ge", 0.0043, 0.7482, 0.324], ["Ge", 0.2491, 0.5069, 0.3229], ["Ge", 0.5012, 0.2475, 0.3207], ["Ge", 0.7507, 0.0003, 0.3254], ["Ge", 0.5023, 0.7526, 0.3245], ["Ge", 0.7504, 0.5029, 0.322], ["Ge", 0.125, 0.125, 0.2834], ["Ge", 0.375, 0.375, 0.2834], ["Ge", 0.125, 0.625, 0.2834], ["Ge", 0.375, 0.875, 0.2834], ["Ge", 0.625, 0.125, 0.2834], ["Ge", 0.875, 0.375, 0.2834], ["Ge", 0.625, 0.625, 0.2834], ["Ge", 0.875, 0.875, 0.2834], ["Ge", 0.0, 0.0, 0.2429], ["Ge", 0.25, 0.25, 0.2429], ["Ge", 0.0, 0.5, 0.2429], ["Ge", 0.25, 0.75, 0.2429], ["Ge", 0.5, 0.0, 0.2429], ["Ge", 0.75, 0.25, 0.2429], ["Ge", 0.5, 0.5, 0.2429], ["Ge", 0.75, 0.75, 0.2429], ["Ge", 0.125, 0.375, 0.2024], ["Ge", 0.375, 0.125, 0.2024], ["Ge", 0.125, 0.875, 0.2024], ["Ge", 0.375, 0.625, 0.2024], ["Ge", 0.625, 0.375, 0.2024], ["Ge", 0.875, 0.125, 0.2024], ["Ge", 0.625, 0.875, 0.2024], ["Ge", 0.875, 0.625, 0.2024], ["Ge", 0.0, 0.25, 0.1619], ["Ge", 0.25, 0.0, 0.1619], ["Ge", 0.0, 0.75, 0.1619], ["Ge", 0.25, 0.5, 0.1619], ["Ge", 0.5, 0.25, 0.1619], ["Ge", 0.75, 0.0, 0.1619], ["Ge", 0.5, 0.75, 0.1619], ["Ge", 0.75, 0.5, 0.1619], ["Ge", 0.125, 0.125, 0.1214], ["Ge", 0.375, 0.375, 0.1214], ["Ge", 0.125, 0.625, 0.1214], ["Ge", 0.375, 0.875, 0.1214], ["Ge", 0.625, 0.125, 0.1214], ["Ge", 0.875, 0.375, 0.1214], ["Ge", 0.625, 0.625, 0.1214], ["Ge", 0.875, 0.875, 0.1214], ["Ge", 0.9994, 0.0025, 0.0772], ["Ge", 0.2543, 0.2445, 0.0784], ["Ge", 0.0112, 0.4937, 0.079], ["Ge", 0.2557, 0.7483, 0.0786], ["Ge", 0.5051, 0.9927, 0.0804], ["Ge", 0.7461, 0.2515, 0.0799], ["Ge", 0.5022, 0.4955, 0.081], ["Ge", 0.7531, 0.7517, 0.0809], ["Ge", 0.1432, 0.3766, 0.0326], ["Ge", 0.3589, 0.0916, 0.0415], ["Ge", 0.1262, 0.8682, 0.0375], ["Ge", 0.3972, 0.629, 0.0393], ["Ge", 0.6096, 0.3617, 0.0382], ["Ge", 0.8696, 0.1345, 0.0359], ["Ge", 0.6364, 0.8739, 0.0371], ["Ge", 0.8798, 0.6236, 0.0439], ["Ge", 0.9596, 0.301, 0.9947], ["Ge", 0.2328, 0.9572, 0.9827], ["Ge", 0.9904, 0.7433, 0.9969], ["Ge", 0.3011, 0.5024, 0.9928], ["Ge", 0.4956, 0.2023, 0.0007], ["Ge", 0.7267, 0.0277, 0.9942], ["Ge", 0.5564, 0.7116, 0.9967], ["Ge", 0.7464, 0.4998, 0.0081], ["O", 0.2332, 0.8444, 0.5401], ["O", 0.852, 0.4101, 0.9815], ["O", 0.3823, 0.3842, 0.4111], ["O", 0.4029, 0.808, 0.656], ["B", 0.141, 0.0326, 0.8637], ["O", 0.4457, 0.8239, 0.529], ["O", 0.2384, 0.3475, 0.6213], ["O", 0.0865, 0.4567, 0.9411], ["B", 0.1874, 0.041, 0.6539], ["B", 0.0808, 0.4741, 0.4678], ["B", 0.9846, 0.0277, 0.618], ["O", 0.452, 0.9053, 0.9094], ["B", 0.4107, 0.0039, 0.8923], ["O", 0.517, 0.7629, 0.9509], ["B", 0.119, 0.8154, 0.5293], ["O", 0.5811, 0.7537, 0.6311], ["O", 0.5569, 0.5861, 0.7744], ["B", 0.8594, 0.8509, 0.5913], ["O", 0.0174, 0.545, 0.4434], ["B", 0.9228, 0.8895, 0.5135], ["B", 0.7719, 0.5411, 0.6326], ["O", 0.2681, 0.6204, 0.619], ["B", 0.3746, 0.0626, 0.5577], ["B", 0.5137, 0.9234, 0.5287], ["O", 0.845, 0.6028, 0.8506], ["B", 0.9594, 0.5394, 0.6028], ["B", 0.5748, 0.4228, 0.6488], ["O", 0.9219, 0.5621, 0.5655], ["O", 0.2114, 0.6023, 0.9663], ["B", 0.5944, 0.1683, 0.4488], ["O", 0.728, 0.3083, 0.5163], ["B", 0.1949, 0.824, 0.7725], ["B", 0.2635, 0.6483, 0.6571], ["O", 0.742, 0.5081, 0.9018], ["B", 0.7033, 0.7556, 0.7158], ["B", 0.221, 0.1214, 0.5115], ["B", 0.3799, 0.2744, 0.808], ["B", 0.8834, 0.9217, 0.9477], ["O", 0.8301, 0.1903, 0.5603], ["B", 0.7449, 0.9627, 0.6935], ["O", 0.7935, 0.0022, 0.9486], ["O", 0.4054, 0.228, 0.9594], ["B", 0.9188, 0.2558, 0.7237], ["O", 0.213, 0.7558, 0.6674], ["B", 0.7692, 0.5934, 0.8201], ["B", 0.3975, 0.6716, 0.4735], ["O", 0.7873, 0.4893, 0.7372], ["O", 0.7117, 0.8517, 0.6903], ["B", 0.838, 0.1837, 0.5992], ["O", 0.69, 0.107, 0.5176], ["O", 0.6687, 0.5266, 0.8271], ["O", 0.4612, 0.0309, 0.532], ["O", 0.8609, 0.3694, 0.4165], ["O", 0.0396, 0.9048, 0.5238], ["O", 0.0432, 0.1016, 0.8666], ["O", 0.951, 0.4902, 0.8919], ["O", 0.1498, 0.9377, 0.8872], ["B", 0.1684, 0.9816, 0.7711], ["O", 0.1445, 0.0958, 0.767], ["B", 0.7924, 0.116, 0.697], ["B", 0.7211, 0.9918, 0.5223], ["B", 0.8759, 0.6574, 0.5479], ["O", 0.7537, 0.2993, 0.9066], ["B", 0.9962, 0.4186, 0.9187], ["B", 0.1644, 0.2656, 0.4657], ["O", 0.8838, 0.7695, 0.5625], ["O", 0.6299, 0.4582, 0.4869], ["O", 0.3788, 0.1547, 0.8062], ["B", 0.472, 0.4414, 0.9278], ["O", 0.4666, 0.5795, 0.483], ["O", 0.5897, 0.7268, 0.7249], ["B", 0.5001, 0.0459, 0.6135], ["O", 0.276, 0.1193, 0.5457], ["O", 0.4014, 0.6971, 0.7473], ["B", 0.3604, 0.4297, 0.7531], ["B", 0.5626, 0.5427, 0.8105], ["O", 0.7672, 0.6592, 0.6243], ["O", 0.3748, 0.8982, 0.9738], ["O", 0.6109, 0.1205, 0.9782], ["O", 0.3052, 0.5735, 0.6837], ["B", 0.4449, 0.8572, 0.9448], ["O", 0.2956, 0.5224, 0.7659], ["O", 0.3107, 0.7048, 0.4981], ["O", 0.6945, 0.162, 0.4264], ["O", 0.1362, 0.8788, 0.951], ["O", 0.2672, 0.9633, 0.6674], ["O", 0.7619, 0.6964, 0.4502], ["O", 0.5754, 0.1351, 0.6043], ["O", 0.358, 0.0965, 0.9103], ["B", 0.5582, 0.5256, 0.4653], ["B", 0.0381, 0.1495, 0.7725], ["O", 0.6331, 0.9081, 0.5222], ["B", 0.6942, 0.4033, 0.9127], ["B", 0.3045, 0.641, 0.7618], ["O", 0.9559, 0.5713, 0.747], ["O", 0.9635, 0.3644, 0.7285], ["B", 0.6973, 0.7566, 0.6226], ["O", 0.2701, 0.9181, 0.762], ["B", 0.906, 0.4675, 0.7368], ["B", 0.3965, 0.495, 0.6859], ["O", 0.6994, 0.0575, 0.7148], ["O", 0.0905, 0.0063, 0.6349], ["O", 0.3847, 0.326, 0.8436], ["B", 0.1024, 0.5711, 0.9542], ["B", 0.9802, 0.1749, 0.8442], ["O", 0.5619, 0.3045, 0.6416], ["B", 0.179, 0.5794, 0.5975], ["O", 0.0108, 0.6478, 0.9566], ["O", 0.4148, 0.4589, 0.8941], ["B", 0.1627, 0.9759, 0.4595], ["O", 0.8806, 0.4912, 0.6274], ["O", 0.132, 0.5086, 0.5], ["O", 0.8868, 0.233, 0.8607], ["O", 0.2279, 0.0272, 0.4872], ["O", 0.086, 0.7026, 0.521], ["B", 0.2914, 0.8462, 0.6648], ["O", 0.9393, 0.1382, 0.6142], ["O", 0.9959, 0.1918, 0.8062], ["O", 0.2042, 0.8695, 0.4457], ["O", 0.7496, 0.8545, 0.607], ["O", 0.4805, 0.4905, 0.6583], ["B", 0.8269, 0.7188, 0.4829], ["O", 0.4197, 0.4665, 0.9622], ["O", 0.9719, 0.1608, 0.7405], ["O", 0.9617, 0.3019, 0.9207], ["O", 0.0932, 0.8888, 0.7816], ["O", 0.1979, 0.5673, 0.5592], ["O", 0.8766, 0.884, 0.407], ["O", 0.3795, 0.3317, 0.7742], ["B", 0.5075, 0.8426, 0.6421], ["B", 0.3439, 0.0772, 0.8335], ["B", 0.2267, 0.2567, 0.6395], ["O", 0.8878, 0.8449, 0.9777], ["O", 0.1611, 0.2217, 0.5013], ["O", 0.5381, 0.9582, 0.6362], ["O", 0.3917, 0.041, 0.5955], ["B", 0.5185, 0.6701, 0.75], ["O", 0.7937, 0.6463, 0.7875], ["B", 0.6433, 0.3412, 0.4913], ["O", 0.4626, 0.5133, 0.83], ["B", 0.1388, 0.5948, 0.5273], ["O", 0.6629, 0.6054, 0.9811], ["O", 0.2333, 0.1036, 0.9642], ["B", 0.3338, 0.1417, 0.9455], ["O", 0.5724, 0.2645, 0.4707], ["O", 0.8248, 0.6411, 0.5125], ["O", 0.0998, 0.3614, 0.4541], ["O", 0.8033, 0.7015, 0.7231], ["O", 0.9606, 0.9247, 0.9175], ["O", 0.0619, 0.0243, 0.4439], ["B", 0.8428, 0.5346, 0.882], ["O", 0.8386, 0.9693, 0.5241], ["O", 0.2321, 0.2116, 0.4382], ["B", 0.4241, 0.4331, 0.8561], ["O", 0.7514, 0.2311, 0.6214], ["O", 0.216, 0.1591, 0.6586], ["O", 0.2095, 0.7078, 0.7721], ["B", 0.8298, 0.6108, 0.7505], ["O", 0.0715, 0.5571, 0.6138], ["O", 0.4111, 0.7283, 0.4392], ["O", 0.896, 0.8163, 0.4835], ["O", 0.2249, 0.0614, 0.838], ["B", 0.8657, 0.2745, 0.8961], ["B", 0.3295, 0.7928, 0.5241], ["B", 0.0806, 0.9146, 0.9186], ["O", 0.5848, 0.3972, 0.9283], ["O", 0.8279, 0.2287, 0.6995], ["B", 0.6318, 0.2244, 0.6237], ["O", 0.9414, 0.9325, 0.5982], ["O", 0.679, 0.4737, 0.6403], ["O", 0.4071, 0.4244, 0.717], ["O", 0.4233, 0.0129, 0.8538], ["B", 0.7489, 0.2015, 0.5325], ["O", 0.5111, 0.0808, 0.4441], ["O", 0.5785, 0.536, 0.4269], ["O", 0.8358, 0.0229, 0.6741]]}, "structure_after_r2scan": {"lattice_angstrom": [[11.361, 0.0, 0.0], [0.0, 11.361, 0.0], [0.0, 0.0, 35.081]], "sites_fractional": [["Ge", 0.9941, 0.9792, 0.4032], ["Ge", 0.2726, 0.2763, 0.4], ["Ge", 0.9677, 0.478, 0.405], ["Ge", 0.3047, 0.8681, 0.4196], ["Ge", 0.4799, 0.9984, 0.4051], ["Ge", 0.7716, 0.2639, 0.4009], ["Ge", 0.4776, 0.4865, 0.3978], ["Ge", 0.7761, 0.7679, 0.4073], ["Ge", 0.1194, 0.3794, 0.3652], ["Ge", 0.3773, 0.13, 0.3622], ["Ge", 0.1461, 0.8674, 0.3666], ["Ge", 0.3683, 0.6315, 0.3612], ["Ge", 0.6279, 0.3754, 0.362], ["Ge", 0.8845, 0.1234, 0.3629], ["Ge", 0.6251, 0.877, 0.3697], ["Ge", 0.8728, 0.6259, 0.3652], ["Ge", 0.0037, 0.2515, 0.3232], ["Ge", 0.2507, 0.0021, 0.3235], ["Ge", 0.0055, 0.7483, 0.3256], ["Ge", 0.2452, 0.5017, 0.3236], ["Ge", 0.5029, 0.2515, 0.3225], ["Ge", 0.7488, 0.9992, 0.3257], ["Ge", 0.5029, 0.7547, 0.325], ["Ge", 0.7507, 0.5037, 0.3233], ["Ge", 0.125, 0.125, 0.2834], ["Ge", 0.375, 0.375, 0.2834], ["Ge", 0.125, 0.625, 0.2834], ["Ge", 0.375, 0.875, 0.2834], ["Ge", 0.625, 0.125, 0.2834], ["Ge", 0.875, 0.375, 0.2834], ["Ge", 0.625, 0.625, 0.2834], ["Ge", 0.875, 0.875, 0.2834], ["Ge", 0.0, 0.0, 0.2429], ["Ge", 0.25, 0.25, 0.2429], ["Ge", 0.0, 0.5, 0.2429], ["Ge", 0.25, 0.75, 0.2429], ["Ge", 0.5, 0.0, 0.2429], ["Ge", 0.75, 0.25, 0.2429], ["Ge", 0.5, 0.5, 0.2429], ["Ge", 0.75, 0.75, 0.2429], ["Ge", 0.125, 0.375, 0.2024], ["Ge", 0.375, 0.125, 0.2024], ["Ge", 0.125, 0.875, 0.2024], ["Ge", 0.375, 0.625, 0.2024], ["Ge", 0.625, 0.375, 0.2024], ["Ge", 0.875, 0.125, 0.2024], ["Ge", 0.625, 0.875, 0.2024], ["Ge", 0.875, 0.625, 0.2024], ["Ge", 0.0, 0.25, 0.1619], ["Ge", 0.25, 0.0, 0.1619], ["Ge", 0.0, 0.75, 0.1619], ["Ge", 0.25, 0.5, 0.1619], ["Ge", 0.5, 0.25, 0.1619], ["Ge", 0.75, 0.0, 0.1619], ["Ge", 0.5, 0.75, 0.1619], ["Ge", 0.75, 0.5, 0.1619], ["Ge", 0.125, 0.125, 0.1214], ["Ge", 0.375, 0.375, 0.1214], ["Ge", 0.125, 0.625, 0.1214], ["Ge", 0.375, 0.875, 0.1214], ["Ge", 0.625, 0.125, 0.1214], ["Ge", 0.875, 0.375, 0.1214], ["Ge", 0.625, 0.625, 0.1214], ["Ge", 0.875, 0.875, 0.1214], ["Ge", 0.9999, 0.0013, 0.079], ["Ge", 0.2541, 0.2426, 0.0797], ["Ge", 0.0092, 0.4951, 0.0807], ["Ge", 0.2536, 0.7498, 0.0804], ["Ge", 0.5004, 0.9962, 0.0809], ["Ge", 0.7443, 0.2527, 0.0807], ["Ge", 0.5013, 0.4954, 0.0821], ["Ge", 0.7517, 0.7527, 0.0821], ["Ge", 0.1421, 0.3764, 0.0359], ["Ge", 0.3526, 0.0912, 0.0412], ["Ge", 0.1245, 0.8685, 0.0394], ["Ge", 0.3907, 0.6289, 0.0422], ["Ge", 0.6047, 0.3602, 0.0392], ["Ge", 0.8668, 0.127, 0.0387], ["Ge", 0.6287, 0.8719, 0.0393], ["Ge", 0.88, 0.625, 0.0458], ["Ge", 0.9559, 0.3003, 0.0056], ["Ge", 0.2293, 0.9529, 0.9854], ["Ge", 0.9887, 0.7463, 1.0], ["Ge", 0.2885, 0.5043, 0.9979], ["Ge", 0.4882, 0.2053, 0.0023], ["Ge", 0.7193, 0.0246, 0.9991], ["Ge", 0.5477, 0.7094, 0.0002], ["Ge", 0.7431, 0.4999, 0.0137], ["O", 0.1907, 0.8528, 0.5459], ["O", 0.8531, 0.4031, 0.9891], ["O", 0.374, 0.3847, 0.4156], ["O", 0.3267, 0.8073, 0.6678], ["B", 0.1006, 0.0409, 0.8652], ["O", 0.3992, 0.8383, 0.5292], ["O", 0.1494, 0.343, 0.6327], ["O", 0.0752, 0.4559, 0.9447], ["B", 0.1019, 0.0278, 0.6624], ["B", 0.0783, 0.4919, 0.473], ["B", 0.9071, 0.0285, 0.6251], ["O", 0.3936, 0.8584, 0.9106], ["B", 0.372, 0.9647, 0.8939], ["O", 0.503, 0.7451, 0.9534], ["B", 0.0742, 0.8219, 0.5383], ["O", 0.4993, 0.7561, 0.6385], ["O", 0.534, 0.6507, 0.7919], ["B", 0.7764, 0.856, 0.596], ["O", 0.0088, 0.5531, 0.4477], ["B", 0.8818, 0.8963, 0.5191], ["B", 0.6937, 0.5449, 0.6402], ["O", 0.1918, 0.6073, 0.6344], ["B", 0.3398, 0.0759, 0.5693], ["B", 0.4701, 0.9351, 0.5332], ["O", 0.8202, 0.6294, 0.863], ["B", 0.8841, 0.5441, 0.6104], ["B", 0.5082, 0.426, 0.6585], ["O", 0.8534, 0.5689, 0.573], ["O", 0.1985, 0.6021, 0.9715], ["B", 0.5944, 0.1744, 0.4519], ["O", 0.6837, 0.3195, 0.5241], ["B", 0.1431, 0.7931, 0.7899], ["B", 0.1905, 0.6365, 0.6722], ["O", 0.7251, 0.5165, 0.9119], ["B", 0.6315, 0.7528, 0.7232], ["B", 0.1989, 0.1568, 0.5229], ["B", 0.3659, 0.2716, 0.8207], ["B", 0.8708, 0.9181, 0.9524], ["O", 0.7835, 0.1923, 0.5667], ["B", 0.6754, 0.9536, 0.7007], ["O", 0.7793, 0.9962, 0.9532], ["O", 0.4069, 0.2206, 0.9588], ["B", 0.8504, 0.2476, 0.7297], ["O", 0.142, 0.7441, 0.6832], ["B", 0.7474, 0.6162, 0.8316], ["B", 0.3427, 0.6832, 0.4742], ["O", 0.7252, 0.4849, 0.7584], ["O", 0.6569, 0.8398, 0.6959], ["B", 0.7851, 0.1967, 0.6055], ["O", 0.6495, 0.1172, 0.521], ["O", 0.6431, 0.5564, 0.8392], ["O", 0.4242, 0.0408, 0.5433], ["O", 0.8681, 0.3679, 0.4223], ["O", 0.992, 0.9091, 0.5349], ["O", 0.9882, 0.0787, 0.8625], ["O", 0.9313, 0.5051, 0.8999], ["O", 0.1312, 0.9614, 0.8931], ["B", 0.1034, 0.9435, 0.7792], ["O", 0.0705, 0.0509, 0.7687], ["B", 0.7134, 0.1065, 0.7083], ["B", 0.678, 0.0005, 0.5247], ["B", 0.8127, 0.6639, 0.5539], ["O", 0.7423, 0.307, 0.9114], ["B", 0.9831, 0.4222, 0.9215], ["B", 0.1838, 0.2943, 0.4713], ["O", 0.8134, 0.7747, 0.5694], ["O", 0.5521, 0.4572, 0.5013], ["O", 0.3734, 0.1516, 0.8238], ["B", 0.4639, 0.4417, 0.9353], ["O", 0.4055, 0.5895, 0.4863], ["O", 0.5142, 0.7413, 0.7322], ["B", 0.4547, 0.0448, 0.6282], ["O", 0.2468, 0.1423, 0.5582], ["O", 0.3456, 0.6734, 0.7628], ["B", 0.3201, 0.4142, 0.7656], ["B", 0.538, 0.5766, 0.8221], ["O", 0.6779, 0.6552, 0.6252], ["O", 0.3636, 0.8743, 0.979], ["O", 0.6087, 0.1223, 0.9848], ["O", 0.2377, 0.563, 0.6988], ["B", 0.4177, 0.8278, 0.9471], ["O", 0.2491, 0.4964, 0.7824], ["O", 0.2578, 0.7257, 0.4981], ["O", 0.7037, 0.1697, 0.4347], ["O", 0.1226, 0.88, 0.9547], ["O", 0.1809, 0.9539, 0.6782], ["O", 0.7453, 0.6986, 0.4514], ["O", 0.5433, 0.1231, 0.6221], ["O", 0.382, 0.0686, 0.9141], ["B", 0.5019, 0.5274, 0.4749], ["B", 0.9767, 0.1256, 0.7708], ["O", 0.5887, 0.9189, 0.5255], ["B", 0.6816, 0.4076, 0.9196], ["B", 0.2551, 0.6156, 0.7798], ["O", 0.8923, 0.5689, 0.7456], ["O", 0.8887, 0.3573, 0.7361], ["B", 0.612, 0.7553, 0.6257], ["O", 0.1936, 0.8741, 0.7641], ["B", 0.8371, 0.4622, 0.7453], ["B", 0.3317, 0.4879, 0.6977], ["O", 0.6473, 0.0303, 0.731], ["O", 0.0048, 0.9882, 0.6442], ["O", 0.3755, 0.3332, 0.8545], ["B", 0.0907, 0.5699, 0.9575], ["B", 0.9313, 0.1627, 0.8419], ["O", 0.505, 0.3109, 0.6466], ["B", 0.1056, 0.5747, 0.6103], ["O", 0.0004, 0.648, 0.9604], ["O", 0.4122, 0.473, 0.9021], ["B", 0.1445, 0.016, 0.4677], ["O", 0.8023, 0.4973, 0.6346], ["O", 0.096, 0.5192, 0.5094], ["O", 0.8589, 0.2377, 0.8616], ["O", 0.1607, 0.0631, 0.5027], ["O", 0.041, 0.7077, 0.5337], ["B", 0.2136, 0.8382, 0.6771], ["O", 0.8784, 0.1454, 0.624], ["O", 0.9331, 0.1744, 0.8035], ["O", 0.2294, 0.9365, 0.457], ["O", 0.6641, 0.8534, 0.6105], ["O", 0.4052, 0.4811, 0.6675], ["B", 0.7952, 0.7227, 0.4865], ["O", 0.4088, 0.4569, 0.9704], ["O", 0.9251, 0.1541, 0.7373], ["O", 0.9517, 0.3059, 0.9193], ["O", 0.0575, 0.8663, 0.8068], ["O", 0.1322, 0.562, 0.5725], ["O", 0.8779, 0.8835, 0.4142], ["O", 0.3549, 0.3171, 0.7855], ["B", 0.4307, 0.8434, 0.6537], ["B", 0.305, 0.072, 0.8411], ["B", 0.1363, 0.2469, 0.6477], ["O", 0.8813, 0.849, 0.9844], ["O", 0.1857, 0.2688, 0.5089], ["O", 0.4688, 0.9585, 0.6544], ["O", 0.3533, 0.0483, 0.6067], ["B", 0.4639, 0.6861, 0.7627], ["O", 0.783, 0.657, 0.7982], ["B", 0.6002, 0.3485, 0.4978], ["O", 0.4392, 0.5234, 0.8363], ["B", 0.0898, 0.5978, 0.5388], ["O", 0.6592, 0.6066, 0.9878], ["O", 0.2391, 0.0937, 0.9634], ["B", 0.3431, 0.1269, 0.9452], ["O", 0.5581, 0.2742, 0.47], ["O", 0.7756, 0.6488, 0.5165], ["O", 0.1338, 0.3947, 0.4571], ["O", 0.7219, 0.6895, 0.7343], ["O", 0.9455, 0.9188, 0.922], ["O", 0.043, 0.0369, 0.4474], ["B", 0.823, 0.5508, 0.8916], ["O", 0.7943, 0.9753, 0.5267], ["O", 0.2317, 0.2175, 0.445], ["B", 0.4121, 0.4436, 0.8639], ["O", 0.6989, 0.2568, 0.6247], ["O", 0.1283, 0.147, 0.6654], ["O", 0.1653, 0.6794, 0.7963], ["B", 0.774, 0.6097, 0.7605], ["O", 0.994, 0.5595, 0.6241], ["O", 0.3583, 0.7321, 0.4386], ["O", 0.8652, 0.8187, 0.4898], ["O", 0.1856, 0.0927, 0.8434], ["B", 0.8508, 0.2813, 0.8971], ["B", 0.2823, 0.8084, 0.5254], ["B", 0.0658, 0.9193, 0.9226], ["O", 0.5753, 0.3963, 0.9374], ["O", 0.7437, 0.2198, 0.714], ["B", 0.5834, 0.2325, 0.6316], ["O", 0.8477, 0.9462, 0.6046], ["O", 0.6105, 0.4872, 0.6601], ["O", 0.3582, 0.4196, 0.7289], ["O", 0.3514, 0.9699, 0.8561], ["B", 0.7072, 0.2097, 0.5377], ["O", 0.5167, 0.082, 0.4468], ["O", 0.5491, 0.5356, 0.4389], ["O", 0.7394, 0.0321, 0.6774]]}, "definitions": "The barrier for holes is the channel's valence edge less the insulator's, and that for electrons is the insulator's conduction edge less the channel's. By our own rule, the glass's valence edge passes over one filled level for every 20 anions, which in oxides usually puts it 0.2 to 0.7 eV under the highest, and with nitrogen can put it further. Its conduction edge passes over up to as many empty levels that are spread over fewer than ten atoms.", "run_times": ["r²SCAN and HSE06 on the channel's crystal in our DFT code (8 atoms): 44 s on 16 vCPUs (Intel Xeon).", "melt, quench and vibrations of the glass with PET-MAD, 6 runs (130 atoms): 1,594 to 1,760 s each on 4 vCPUs (Intel Xeon).", "r²SCAN relaxation of the glass in our DFT code, 6 runs (130 atoms): 505 to 1,236 s each on 16 vCPUs (AMD EPYC, Intel Xeon).", "levels of the glass in our DFT code, once with HSE06 and twice with dielectric-dependent PBE0, 6 runs (130 atoms): 222 to 370 s each on 16 vCPUs (AMD EPYC, Intel Xeon).", "melt and quench of the insulator on the channel with PET-MAD, 10 runs (264 atoms): 1,296 to 1,881 s each on 16 vCPUs (AMD EPYC).", "r²SCAN relaxation of the stack in our DFT code, 10 runs (264 atoms): 231 to 494 s each on 16 vCPUs (AMD EPYC, Intel Xeon)."]}